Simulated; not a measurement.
{"formula": "CePt2Sn2", "space_group": "P4/nmm", "property": "orbital make-up of the electronic states", "method": {"name": "r²SCAN, with Löwdin's projections of the states", "program": "our DFT code", "known_error": "In our tests on 61 crystals, our DFT code and VASP agreed within 0.05 eV on a centre and 1 point on a share nine times in ten, but another choice of orbitals often changes a share by 10 to 60% of itself, and typically moves a centre by 0.1 eV, or by 0.3 for an early metal's d and 0.7 for a metal's p."}, "notes": ["Our DFT code projects the states on free atoms' orbitals, made orthogonal by Löwdin's method, and our own script averages over energy, so counts and shares are approximate.", "A shell's centre is the mean energy of the middle 80% of its filled states, over all its element's atoms, and its marks are the means around their 10% and 90% points. Its count includes its share of the bonds, so a formally empty shell has one too.", "Energies are from the Fermi level, and states are counted down to −12 eV, or −17 for Ce 5d, Sn 5s and Sn 5p. A shell may have gaps between its marks, so its centre is a mean and needn't be a level. Weight in a distant band can pull a mark far out, and the centre too.", "Densities of states are of both spins, and are converged to about 5%, except beside narrow peaks and in dips. Those at the Fermi level are averaged over about 0.1 eV, so beside a steep edge they take in its tail.", "The rest of the states lies in shells that aren't named, such as most elements' outer s, or in no orbital, as between the atoms. Most metals' empty p shells aren't projected on, so their neighbours' counts and shares take in part of that weight.", "The d shell of Ce is wide enough to take in part of the neighbours' states, so its weight in the filled states and at the Fermi level can be too high.", "These states are calculated without spin–orbit coupling, which would split Ce 4f, Pt 5d and Sn 5p.", "The remaining notes are on the crystal's structure and ground state.", "A real form can lie above another if it is made at high pressure or temperature. DFT can also misrank two forms, as r²SCAN puts rutile above anatase, and hcp Co above bcc.", "r²SCAN leaves the 4f electron of trivalent Ce at the Fermi level, which can make an insulator a metal. A partly filled 4f shell has several states in r²SCAN, and a calculation can end in one that is up to 0.1 eV per atom above the lowest.", "r²SCAN can give a metal moments that are too large, or that the real one lacks, and can choose the wrong order."], "caution": "The crystal's structure or ground state is in some doubt; see the notes after the results.", "structure": {"origin_choice": 2, "cell": {"a": 4.605, "c": 10.615}, "sites": [["Ce", "2c", 0.25, 0.25, 0.2419], ["Pt", "2a", 0.75, 0.25, 0], ["Pt", "2c", 0.25, 0.25, 0.6275], ["Sn", "2b", 0.75, 0.25, 0.5], ["Sn", "2c", 0.25, 0.25, 0.8724]], "relaxed_in": "r²SCAN", "starting_structure": "a measured one from the Crystallography Open Database"}, "values": {"filled_shells": {"Ce 5d": {"electrons_per_atom": 2.0, "centre_eV": -2.43, "lower_mark_eV": -7.1, "upper_mark_eV": -0.3}, "Ce 4f": {"electrons_per_atom": 1.2, "centre_eV": -0.54, "lower_mark_eV": -1.6, "upper_mark_eV": -0.3}, "Pt 5d": {"electrons_per_atom": 9.1, "centre_eV": -3.58, "lower_mark_eV": -5.1, "upper_mark_eV": -1.9}, "Sn 5s": {"electrons_per_atom": 1.4, "centre_eV": -8.05, "lower_mark_eV": -10.0, "upper_mark_eV": -2.6}, "Sn 5p": {"electrons_per_atom": 2.7, "centre_eV": -3.5, "lower_mark_eV": -6.4, "upper_mark_eV": -0.6}}, "states_at_the_fermi_level_per_eV_per_atom": 0.58, "mean_states_per_eV_per_atom_in_ranges_from_the_fermi_level": {"−1.5 to 0 eV": 0.67, "−0.3 to 0 eV": 0.55, "0 to 0.3 eV": 0.58, "0 to 1.5 eV": 1.72}, "shares_at_the_fermi_level_percent": {"Ce 5d": 28, "Sn 5p": 28, "Pt 5d": 20, "Ce 4f": 14, "Sn 5s": 3, "the rest": 7}, "states_at_the_fermi_level_per_eV_per_atom_of_its_element": {"Ce 5d": 0.81, "Ce 4f": 0.42, "Pt 5d": 0.29, "Sn 5s": 0.038, "Sn 5p": 0.4}}, "ground_state": {"method": "r²SCAN", "program": "our DFT code", "energy_above_hull_meV_per_atom": 23, "magnetic_order": "ferromagnetic", "kind_of_order_is_decided_in_this_method": false}, "notes_on_the_results": {"notes": ["Within 1.5 eV of the Fermi level the density of states, per eV and atom and averaged over about 0.1 eV, is highest (5.23) at +1.40 eV. Within 1.5 eV of the Fermi level it is lowest (0.45) at −1.15 eV.", "The remaining notes are on the crystal's structure and ground state.", "The crystal lies 23 meV per atom above another structure of this formula, one built by analogy in space group P2_1/m.", "The magnetic order is undecided, since the lowest states are too close to rank with confidence."]}, "run_times": {"this_property": ["Our DFT code, r²SCAN single point with density of states (10 atoms, 256 k-points, 1,372-point k-mesh for the density of states, spin-polarised): 61 s on 16 vCPUs (AMD EPYC)."]}}